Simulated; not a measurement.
{"fragment": "AlH3(N(CH3)3)", "formula": "AlC3H12N", "covered_by": "Me-amd*, 5 in the cell, or 3.0 a nm²", "abbreviations": {"Me-amd": "N,N'-dimethylacetamidinate, C4H9N2"}, "face": "NiAl(110)", "about": "Part of a network of reactions for the thermal atomic layer deposition of NiAl on itself. The slab was cut from the crystal at rev-vdW-DF2's lattice (a = 2.881 Å), and is 6.2 Å thick, with its lowest 50% of atoms held and Al and Ni outermost. In rev-vdW-DF2 it had the lowest surface energy of 8 endings of 5 low-index faces that aren't polar, each in its smallest cell, at chemical potentials midway between those of the film's equilibria with its two neighbouring solids. In rev-vdW-DF2's tests of this slab with Cl, CO and an adatom, a finer k-mesh than the energies' moved an energy of adsorption by up to 0.02 eV (1.2%), a wider cell (where the site was the same) by 0.01 eV (1.1%), and more held layers by 0.04 eV (2.9%), where the percentages are of those energies' mean size.", "method": "Plane-wave PAW DFT in our DFT code. rev-vdW-DF2 made the structures and vibrations, from starts that learned potentials proposed, and r²SCAN+rVV10, optB88-vdW and RPBE are single points on those structures. optB88-vdW is close kin to rev-vdW-DF2, so their agreement shows little. RPBE has no dispersion, so it binds large fragments too weakly, to the slab and to each other. A star marks what is adsorbed. Energies are electronic, with no zero-point energy unless they say so. PET-MAD ran with D3 dispersion. The slab is Al56Ni56, with its lowest 56 atoms held, in a cell of 1.64 nm² by 30 Å, with a dipole correction. Its k-mesh is 2×2 shifted for structures and 3×3 for energies, which are extrapolated from a Gaussian smearing of 0.2 eV. Each energy had a search for lower electronic states. rev-vdW-DF2's also tested for a magnet, and the other methods have spin only where it found one. In a bond or a structure the slab's atoms are marked (s) and the layer's (l), and z is from the slab's highest atom under the layer alone. Atoms count as bonded within 1.22 times the sum of their covalent radii plus 0.1 Å, and hollows of different stacking aren't told apart. Wavenumbers are with the slab held still, so by the reduced mass the stretch of a bond to one of its atoms is too low, by up to about half where that atom is much the lighter. The layer is held still too, so the stretch of a heavy atom's bond to one of its light atoms can be several times too low. The layer's copies are spectators, and whatever the equation names is added to them. Every structure has that same count, which stay whole on the slab but are arranged anew, and its energy is taken against the layer alone, as its own search arranged it, which needn't be the lowest way. What is added can squeeze the spectators into the rest of a small cell, which can cost more than on a wide face at this coverage. Only a metal atom that is added, bare or in a complex, may bond to spectators, and not if one of its ligands is their like. Any other bond to one counts as another species, and so as another step. Whether such a layer would form, or last at a process's temperature, isn't tested here.", "the_layer_alone_in_rev-vdW-DF2": {"copies_by_their_bonds": {"N to 1 Al (×2)": 3, "N to 1 Al; N to 1 Ni": 2}}, "known_errors": ["Against 9 binding energies of H, O and small molecules on Ru, Rh and Ir, derived from measurements, the mean absolute error was 0.33 eV (29% of the mean size) in rev-vdW-DF2, 0.49 (43%) in r²SCAN+rVV10, 0.33 (29%) in optB88-vdW and 0.29 (25%) in RPBE. In rev-vdW-DF2, all of them were too strong. RPBE's error is mostly that of NH₃ and two alkanes, which it binds too weakly or not at all. In rev-vdW-DF2, 7 differences between them of over 0.2 eV (0.61 on average) were 25% off, and 100% had the right sign. So rev-vdW-DF2 missed our pass mark (0.2 eV and 25%, with differences under 50% off and 85% right in sign). Trends between faces are barely tested. No measured case had a halogen, a precursor or a large ligand, or was on Mo or a compound.", "In all 26 whole reactions that were checked against tabulated enthalpies (of metal halides, carbonyls and RuO₄), all four methods put the way from the gaseous precursor to the film too far uphill, by a mean 1.6 to 1.9 eV a molecule (47% to 57% of the mean size). Their spread doesn't show this error, and how it's shared among the steps is unknown.", "That check is of clean faces. Among spectators only two values were checked, water's binding among O on Ru and CO's barrier to burning among O on Rh (with 0.44 of a layer, against the measured 0.5), and the mean absolute error was 0.18 eV (20% of the mean size) in rev-vdW-DF2, 0.33 (37%) in r²SCAN+rVV10, 0.18 (21%) in optB88-vdW and 0.27 (30%) in RPBE. These are too few for a pass.", "A lower arrangement may exist. A fragment that is no step's reactant has seldom had such a start.", "Of 161 random states and tops on covered faces, a search twice as long from another seed found one lower by over 0.1 eV for 29 (18%), by 1.12 eV at most, and only a higher one for 25. It found one for 1 of the 2 that had none.", "In 14 random cases with no spin in the narrower cells, VASP's r²SCAN+rVV10 gave the saddles' heights over their two ends within 0.008 eV of this program's on average (1.0% of their mean size), and 0.04 eV at worst."], "search": "The learned potential PET-MAD relaxed 56 starts, and then 32 changes to the lowest. The starts brought the free molecule down onto the layer or into a hole in it, or took its poses from the clean face, so a lower form may lie behind a barrier. One more lay on top of the layer, with its bonds held until DFT took over. Some were set aside, as two spectators came within bonding distance (1 start); a spectator rose out of contact with the slab (1 start). Another learned potential relaxed the lowest again. DFT relaxed 5 of the proposed structures.", "reaction": "AlH3(N(CH3)3)(g) → AlH3(N(CH3)3)*", "its_energy_eV": {"covered": {"rev-vdW-DF2": -0.41, "r²SCAN+rVV10": -0.43, "optB88-vdW": -0.57, "RPBE": 0.14, "range": "0.71 eV, 183% of their mean size (0.16 eV without RPBE)", "signs": "differ, but only by RPBE's"}, "clean": {"rev-vdW-DF2": -1.94, "r²SCAN+rVV10": -2.34, "optB88-vdW": -1.83, "RPBE": -1.05}}, "rise_from_the_clean_face_eV": {"rev-vdW-DF2": 1.53, "r²SCAN+rVV10": 1.91, "optB88-vdW": 1.26, "RPBE": 1.19, "range": "0.72 eV, 49% of their mean size (0.65 eV without RPBE)", "signs": "agree"}, "entrance": {"about": "A rough estimate of what it costs to get through the layer. PET-MAD pressed the molecule through the layer onto the slab and lifted it off in several ways, and DFT relaxed only the highest point of the lowest one or two, with the height of its centre held and springs that keep its bonds from stretching far, which can raise it. A point whose layer then moved by over 0.8 Å is passed over, so the easiest way in may be lower. It lay 3.1 Å from the slab. That is no saddle, it includes any rearranging of the layer, and the factor has no entropy. The layer moved by up to 0.7 Å in that relaxation, so a point further in may lie higher.", "above_the_free_molecule_eV": {"r²SCAN+rVV10": 0.53, "optB88-vdW": 0.68, "RPBE": 2.51, "signs": "agree"}, "°C": [200, 300, 400], "log10_Boltzmann_factor": {"rev-vdW-DF2": [-7.8, -6.5, -5.5], "r²SCAN+rVV10": [-5.6, -4.6, -4.0], "optB88-vdW": [-7.3, -6.0, -5.1], "RPBE": [-26.7, -22.0, -18.8], "range": [21.1, 17.4, 14.8], "range_without_RPBE": [2.2, 1.9, 1.5]}}, "in_rev-vdW-DF2": {"bonded": "it lies clear of the slab", "bonded_on_the_clean_face": "Al to 2 Al and 2 Ni; H to 1 Ni (×2)", "bonds_to_the_slab_Å": "none, and the nearest contact is 5.22 Å", "own_bonds_Å": {"Al1–N6": 2.06, "C2–N6": 1.48, "N6–C7": 1.48, "N6–C11": 1.48, "Al1–H15": 1.61, "Al1–H16": 1.61, "Al1–H17": 1.61}, "bader_charge_e": 0.01, "bader_charges_e": {"Al1": 2.24, "C2": 0.29, "N6": -1.11, "C7": 0.29, "C11": 0.29}, "work_function_eV": {"the_layer_alone": 2.57, "with_it": 2.6}, "wavenumbers_cm-1": "36 40 47 57 59 65 181 206 207 244 285 287 295 405 406 499 517 523 741 757 764 819 988 990 1036 1083 1085 1215 1232 1234 1390 1391 1426 1431 1438 1440 1452 1455 1466 1789 1794 1811 2923 2927 2931 3012 3013 3016 3047 3050 3051", "to_the_nearest_spectators_Å": ["H4–H(l) 2.32", "H8–H(l) 2.39", "H4–H(l) 2.45"], "structure_Å": "Al1 0.00 0.00 6.79; C2 -2.61 0.61 5.64; H3 -2.86 -0.43 5.86; H4 -2.09 0.66 4.68; H5 -3.54 1.21 5.59; N6 -1.72 1.13 6.71; C7 -1.36 2.54 6.41; H8 -0.86 2.59 5.44; H9 -0.68 2.91 7.19; H10 -2.27 3.17 6.39; C11 -2.41 1.06 8.01; H12 -1.74 1.44 8.80; H13 -2.66 0.01 8.23; H14 -3.34 1.66 8.00; H15 -0.63 -1.46 7.04; H16 0.63 0.28 5.34; H17 0.74 0.71 8.04; H(l) -2.04 -0.35 2.59; H(l) 0.04 1.80 3.37; H(l) -2.78 2.51 3.22"}, "notes": ["Some of the clean face's values are from a cell of another width.", "AlH3(N(CH3)3)* is bound differently on the clean face (Al to 2 Al and 2 Ni; H to 1 Ni (×2)), so the two faces' values are of unlike states."], "run_times": ["a search for a fragment's layers with the learned potential PET-MAD (232 atoms): 5,653 s on 16 vCPUs (AMD EPYC).", "anneals by molecular dynamics, and relaxations with a learned potential, and not DFT (187 atoms): 115 s on one shared H100.", "relaxations with a learned potential, and not DFT, 2 runs (187 to 204 atoms): 2 to 3 s each on one shared H100.", "rev-vdW-DF2 relaxation of a slab in our DFT code, 9 runs (187 to 204 atoms): 463 to 1,858 s each on 16 vCPUs (AMD EPYC, Intel Xeon).", "rev-vdW-DF2 single point on a slab in our DFT code, with a search for lower electronic states, 5 runs (187 atoms): 58 to 645 s each on 16 vCPUs (AMD EPYC, Intel Xeon).", "a search for a fragment's poses with the learned potential PET-MAD (129 atoms): 1,494 s on 16 vCPUs (Intel Xeon).", "a search for a fragment's poses among spectators with the learned potential PET-MAD (204 atoms): 2,751 s on 16 vCPUs (AMD EPYC).", "r²SCAN+rVV10 single point on a slab in our DFT code, with a search for lower electronic states, 2 runs (187 atoms): 802 to 1,345 s each on 16 vCPUs (Intel Xeon).", "optB88-vdW single point on a slab in our DFT code, with a search for lower electronic states, 2 runs (187 atoms): 152 to 179 s each on 16 vCPUs (Intel Xeon).", "RPBE single point on a slab in our DFT code, with a search for lower electronic states, 2 runs (187 atoms): 154 to 231 s each on 16 vCPUs (Intel Xeon).", "rev-vdW-DF2 single point on a slab in our DFT code, with a search for lower electronic states, 2 runs (204 atoms): 269 to 280 s each on 32 vCPUs (AMD EPYC).", "rev-vdW-DF2 force constants of an adsorbate by finite differences in our DFT code, 3 runs (204 atoms): 1,393 to 4,035 s each on 16 vCPUs (AMD EPYC, Intel Xeon).", "r²SCAN+rVV10 single point on a slab in our DFT code, with a search for lower electronic states, 2 runs (204 atoms): 199 to 242 s each on 32 vCPUs (AMD EPYC).", "optB88-vdW single point on a slab in our DFT code, with a search for lower electronic states, 2 runs (204 atoms): 65 to 122 s each on 32 vCPUs (AMD EPYC, Intel Xeon).", "RPBE single point on a slab in our DFT code, with a search for lower electronic states, 2 runs (204 atoms): 57 to 60 s each on 32 vCPUs (AMD EPYC).", "rev-vdW-DF2 relaxation with a molecule's height held in our DFT code, with the learned potential PET-MAD choosing the steps, 2 runs (204 atoms): 376 to 800 s each on 16 vCPUs (AMD EPYC, Intel Xeon)."]}